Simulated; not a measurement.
{"formula": "TlPuCl4", "space_group": "C2/c", "property": "band gap", "method": {"name": "HSE06, without phonons or spin–orbit coupling", "program": "dft", "known_error": "We have no test on such magnets, and in our tests on four magnetic dioxides of actinides HSE06 missed the measured gap by 0.3 eV on average."}, "notes": ["The least direct gap is taken within one spin.", "Spin–orbit coupling, which is left out, splits a partly filled f shell, and may change this gap markedly.", "Coordinates of k are in the reciprocal axes of the conventional cell.", "The remaining notes are on the crystal's structure and ground state.", "A partly filled 5f shell has several states in r²SCAN, and a calculation can end in one that is up to 0.1 eV per atom above the lowest, with another gap and another ranking of the magnetic orders.", "r²SCAN puts the filled 5f levels of plutonium too high and the empty ones too low, so the real gap may be much wider than r²SCAN's, as it was by 1.5 to 2 eV in our tests of three dioxides.", "r²SCAN+rVV10 can choose the wrong magnetic order, or give one to a crystal that really has none."], "caution": "The crystal's structure or ground state is in some doubt; see the notes after the results.", "values": {"band_gap_eV": 3.43, "gap_type": "indirect, but nearly direct", "valence_top_at": "Γ", "conduction_bottom_at": "zone-boundary point k = (1, 0, 0)", "least_direct_gap_eV": 3.46, "least_direct_gap_at": "Γ", "band_gap_with_spin_orbit_eV": null}, "structure": {"cell": {"a": 16.21, "b": 6.609, "c": 7.153, "beta": 108.29}, "sites": [["Tl", "4e", 0, 0.2794, 0.25], ["Pu", "4c", 0.25, 0.25, 0], ["Cl", "8f", 0.0956, 0.0954, 0.9711], ["Cl", "8f", 0.183, 0.4122, 0.6253]], "relaxed_in": "r²SCAN+rVV10", "starting_structure": "a calculated one from the Alexandria database"}, "ground_state": {"method": "r²SCAN+rVV10", "program": "dft", "energy_above_hull_meV_per_atom": 76, "band_gap_eV": 0.92, "band_gap_with_spin_orbit_eV": 0.74, "magnetic_order": "ferromagnetic", "kind_of_order_is_decided_in_this_method": false}, "notes_on_the_results": {"notes": ["Both edges belong to the majority spin.", "HSE06 with spin–orbit coupling isn't set up here for magnets. The change that the coupling makes in r²SCAN+rVV10 would leave a gap of 3.26 eV, but what it does to this partly filled shell there needn't hold in HSE06.", "The remaining notes are on the crystal's structure and ground state.", "The ground state's moments on plutonium are the spins alone, without the orbital moments that spin–orbit coupling brings. The real moments on plutonium, and their order, may be quite different, or they may vanish.", "The magnetic order is undecided, since the lowest states are too close to rank with confidence."]}, "run_times": {"this_property": ["HSE06 single point with band energies, 2 runs (12 atoms, 30 k-points, bands at 5 k-points, spin-polarised): 7.7 to 8.9 min each on 16 vCPUs (Intel Xeon).", "PBEsol+U single point, 2 runs (12 atoms, 9 k-points, spin-polarised): 14 to 33 s each on 4 vCPUs (Intel Xeon).", "PBEsol+U search for the lowest filling of the orbitals (12 atoms, 9 k-points, spin-polarised, light settings): 59 s on 4 vCPUs (Intel Xeon).", "Together these used 4.5 vCPU-hours."]}}